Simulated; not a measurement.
{"formula": "NiIn2PuO8", "space_group": "C2/m", "property": "relaxed structure and formation energy", "method": {"name": "r²SCAN+U (U = 2.4 eV on Ni)", "program": "dft", "known_error": "On oxides and halides with a U in our tests, it missed measured formation enthalpies by 0.03 eV per atom and volumes by 1% on average."}, "notes": ["A learned potential took the relaxation's first steps, and DFT finished it. No distortion of lower symmetry was looked for, except any that an order of spins or orbitals brings, so the crystal may be unstable against one.", "The values with spin–orbit coupling rest on a further run, with no atom moved and the spins started along c. All the others leave it out. With Pa to Cm we haven't tested the coupling's effect on the formation energy against measurement, and it can differ much between functionals and between programs.", "The hull is built from a list of measured and predicted phases of these elements, in the same method. Most of those were relaxed by a learned potential and then loosely by DFT, which in a few left the potential's cell as it was.", "The energies of the metals with a U, and of O₂, F₂ and Cl₂, each have a shift that is fitted to measured formation enthalpies.", "The density takes Pu's mass number as 244.", "A label such as O1 counts that element's sites, in the structure's order.", "Our list of phases has no other structure of this formula, so none was compared.", "A partly filled 5f shell has several states in r²SCAN, and a calculation can end in one that is up to 0.1 eV per atom above the lowest, with another gap and another ranking of the magnetic orders.", "The moments on plutonium are the spins alone, without the orbital moment, which opposes the spin and is usually as large or larger. The real moments on plutonium, and their order, may be quite different, or they may vanish.", "Plutonium has no stable isotope, so this crystal is radioactive.", "Its gap is called direct or indirect in the zone of the magnetic cell, which is twice as large as the crystal's primitive cell and folds its bands. r²SCAN puts the filled 5f levels of plutonium too high and the empty ones too low, so the real gap may be much wider than r²SCAN's, as it was by 1.5 to 2 eV in our tests of three dioxides.", "r²SCAN+U can choose the wrong magnetic order, or give one to a crystal that really has none."], "caution": "Some of these results are doubtful; see the notes after them.", "values": {"formation_energy_eV_per_atom": -1.816, "energy_above_hull_meV_per_atom": 120, "band_gap_eV": 0.44, "gap_is_direct": false, "least_direct_gap_eV": 0.49, "density_g_per_cm3": 7.26, "volume_Å3_per_atom": 12.59, "magnetic_order": "antiferromagnetic", "kind_of_order_is_decided_in_this_method": true, "net_moment_μB_per_formula_unit": 0.0, "formation_energy_with_spin_orbit_eV_per_atom": -1.867, "band_gap_with_spin_orbit_eV": 0.45, "dimensions_of_bonding": 3, "is_polar": false, "nearest_neighbours_Å": {"Ni–O": 1.87, "Pu–O": 1.87, "In–O": 2.09}, "neighbours": {"Ni": "6 O (2 at 1.87, 2 at 1.89 and 2 at 2.40 Å) [NiO₆ octahedron, uneven bonds, angles 74 to 106°]", "In": "6 O (2 at 2.09, 3 at 2.15 and 1 at 2.37 Å)", "Pu": "6 O (2 at 1.87, 2 at 2.01 and 2 at 2.14 Å) [PuO₆ octahedron, uneven bonds, angles 81 to 99°]", "O1": "1 Ni at 1.89 Å and 2 In at 2.09 Å", "O2": "1 Pu at 2.01 Å and 2 In at 2.15 Å", "O3": "1 Ni at 1.87 Å, 1 Pu at 2.14 Å and 1 In at 2.15 Å", "O4": "1 Pu at 1.87 Å, 1 In at 2.37 Å and 1 Ni at 2.40 Å"}, "shortest_distances_of_other_pairs_Å": {"In–In": 3.08, "Ni–Pu": 3.23, "Ni–In": 3.54, "In–Pu": 3.73}, "lowest_mixture_of_other_formulas": [{"formula": "In2O3", "space_group": "Ia-3", "share_of_atoms": 0.417, "formation_energy_eV_per_atom": -1.94, "structure_is_from": "the Materials Project"}, {"formula": "PuO2", "space_group": "Fm-3m", "share_of_atoms": 0.25, "formation_energy_eV_per_atom": -3.679, "structure_is_from": "the Materials Project"}, {"formula": "Ni7O8", "space_group": "Fm-3m", "share_of_atoms": 0.179, "formation_energy_eV_per_atom": -1.166, "structure_is_from": "our own calculations"}, {"formula": "O2", "share_of_atoms": 0.155}], "energy_above_that_mixture_meV_per_atom": 120}, "structure": {"cell": {"a": 7.098, "b": 6.615, "c": 6.462, "beta": 95.31}, "sites": [["Ni", "2a", 0, 0, 0], ["In", "4i", 0.4706, 0, 0.2332], ["Pu", "2c", 0, 0, 0.5], ["O", "4g", 0, 0.2863, 0], ["O", "4h", 0, 0.3039, 0.5], ["O", "4i", 0.1684, 0, 0.2412], ["O", "4i", 0.1945, 0, 0.7148]], "relaxed_in": "r²SCAN+U (U = 2.4 eV on Ni)", "before_relaxation": {"source": "a calculated one from the Alexandria database", "space_group": "C2/m", "cell": {"a": 7.195, "b": 6.764, "c": 6.517, "beta": 94.34}, "sites": [["Ni", "2a", 0, 0, 0], ["In", "4i", 0.4737, 0, 0.2366], ["Pu", "2c", 0, 0, 0.5], ["O", "4g", 0, 0.2897, 0], ["O", "4h", 0, 0.3026, 0.5], ["O", "4i", 0.1694, 0, 0.2475], ["O", "4i", 0.1931, 0, 0.7156]]}}, "notes_on_the_results": {"notes": ["Through its 6 O, Ni shares edges with 2 Pu, and corners with 8 In. Through its 6 O, In shares edges with 2 In, and corners with 4 Ni and 4 Pu. Through its 6 O, Pu shares edges with 2 Ni, and corners with 8 In.", "The formation energy is relative to Ni's fitted energy, tetragonal In, distorted δ-Pu (not its usual form, antiferromagnetic in r²SCAN, unlike the real metal) and O₂'s fitted energy.", "Occupations of the d shells' natural orbitals, out of 1 for each spin, with U = 2.4 eV on Ni: Ni, majority 1.00 × 2, 0.99, 0.98, 0.63 and minority 1.00 × 2, 0.99, 0.37, 0.13.", "The electrons with a U may settle in several states, and this is the lowest that a search found in this cell.", "Spin–orbit coupling changes the gap by at most a third, and on average narrows the direct gaps by under a third of the least one, so the bands are taken not to be inverted by it."]}, "run_times": {"relaxation_and_ground_state": ["The learned potential PET-OMat, first guess at the structure, which DFT may not use (12 atoms): 8 s on 4 vCPUs (Intel Xeon).", "r²SCAN+U single point, 10 runs: from 21 s (12 atoms, 128 k-points, light settings) to 71 s (24 atoms, 3×3×3 k-mesh, spin-polarised, light settings) on 4 vCPUs (Intel Xeon), summing to 7.2 min.", "r²SCAN+U single point, 33 runs (spin-polarised): from 11 s (24 atoms, 64 k-points, light settings) to 4.3 min (24 atoms, 96 k-points, light settings) on 16 vCPUs, summing to 28 min.", "r²SCAN+U search for the lowest filling of the orbitals, 3 runs (spin-polarised, light settings): from 40 s to 70 s (both of those: 12 atoms, 18 k-points) on 4 vCPUs (Intel Xeon), summing to 2.6 min.", "r²SCAN+U relaxation (12 atoms, 256 k-points, spin-polarised, 8 steps): 3.3 min on 16 vCPUs (Intel Xeon).", "r²SCAN+U single point with band energies, 4 runs (24 atoms, spin-polarised): from 27 s (40 k-points, bands at 13 k-points) to 1.9 min (128 k-points, bands at 147 k-points) on 16 vCPUs (Intel Xeon), summing to 4.5 min.", "r²SCAN+U+SOC single point with band energies, 2 runs (24 atoms, 40 k-points): 1.9 min (bands at 13 k-points) and 25 min (with a search for the band edges over many further k-points) on 16 vCPUs.", "Together these used 18 vCPU-hours."]}}